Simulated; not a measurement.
{"formula": "PuIn3", "space_group": "Pm-3m", "property": "surface energy and work function", "of": {"face": "(1 0 0)", "terminations": ["PuIn, with 2 In at 2.33 Å beneath it as cut", "2 In, with PuIn at 2.33 Å beneath it as cut"]}, "method": {"name": "r²SCAN on a slab", "program": "dft"}, "notes": ["The cut breaks 18.6 In–In (3.29 Å) and 18.6 Pu–In (3.29 Å) bonds per nm², for the two new faces together.", "The slab's two sides differ, so its energy and stress are their means, and any pair of numbers is in the order of the terminations.", "The slab is bare and stoichiometric. A learned potential (PET-OMat) chose its cut and starting positions, from which r²SCAN relaxed it, with its middle held.", "The values leave out spin–orbit coupling.", "The remaining notes are on the crystal's structure and ground state.", "A partly filled 5f shell has several states in r²SCAN, and a calculation can end in one that is up to 0.1 eV per atom above the lowest, with another gap and another ranking of the magnetic orders. In our tests, r²SCAN's volumes for metals with moments on plutonium ran from 6% too small to 10% too large.", "The ground state's moments on plutonium are the spins alone, without the orbital moments that spin–orbit coupling brings. The real moments on plutonium, and their order, may be quite different, and in many such metals they vanish.", "DFT can miss strong correlation in the 5f bands of plutonium, so the real states at the Fermi level may be quite different.", "r²SCAN can give a metal moments that are too large, or that the real one lacks, and can choose the wrong order."], "caution": "Some of these results are doubtful; see the notes after them.", "values": {"mean_surface_energy_J_per_m2": null, "work_function_eV": null}, "structure": {"cell": {"a": 4.65}, "sites": [["Pu", "1a", 0, 0, 0], ["In", "3c", 0, 0.5, 0.5]], "relaxed_in": "r²SCAN", "starting_structure": "a measured one from the Crystallography Open Database", "slab": {"atoms": 24, "thickness_A": 14.0, "surface_cell": {"a": 6.57, "b": 6.57, "gamma": 90.0}}}, "ground_state": {"method": "r²SCAN", "program": "dft", "energy_above_hull_meV_per_atom": 0, "magnetic_order": "antiferromagnetic"}, "notes_on_the_results": {"notes": ["The slab, or the cell that it's set against, may not have kept the crystal's state of spins and orbitals. So its figures are unreliable, and none is given as a value.", "The remaining notes are on the crystal's structure and ground state.", "Learned potentials relaxed some other structures of this formula and put them higher, and DFT didn't calculate them, so one may still be lower.", "In its magnetic order, a distortion strains the crystal by up to 0.3%, which is averaged out in the structure that is given."], "on_the_method": {"known_error": "None applies, since it gives no value."}}, "run_times": {"this_property": ["The learned potential PET-OMat, first guess at the structure, which DFT may not use (8 atoms): 7 s on 4 vCPUs (Intel Xeon).", "The learned potential PET-OMat, screening and relaxations of candidate slabs, 3 runs (at most 96 atoms): from 31 s (1 face) to 85 s (9 faces) on 16 vCPUs (AMD EPYC), summing to 2.7 min.", "r²SCAN relaxation in a fixed cell, with its SCF unconverged, 3 runs (spin-polarised, cell with vacuum): from 6.4 min (24 atoms, 36 k-points) to 8.2 min (32 atoms, 24 k-points) on 16 vCPUs (AMD EPYC), summing to 21 min.", "r²SCAN relaxation in a fixed cell (32 atoms, 24 k-points, spin-polarised, cell with vacuum, 6 steps): 54 min on 32 vCPUs (AMD EPYC).", "r²SCAN relaxation in a fixed cell, 4 runs (spin-polarised, cell with vacuum): from 16 min to 40 min (both of those: 32 atoms, 24 k-points, 4 steps) on 16 vCPUs (AMD EPYC), summing to 2.0 h.", "r²SCAN single point, 4 runs (spin-polarised): from 21 s (16 atoms, 540 k-points) to 8.3 min (32 atoms, 54 k-points, cell with vacuum) on one H100 GPU, summing to 13 min.", "r²SCAN single point, 2 runs (8 atoms, spin-polarised): 1.9 min (1,134 k-points) and 6.1 min (1,125 k-points) on 4 vCPUs (Intel Xeon 6975P-C).", "r²SCAN single point, 2 runs (spin-polarised, cell with vacuum): 18 min (16 atoms, 108 k-points) and 51 min (32 atoms, 54 k-points) on 32 vCPUs.", "r²SCAN single point (8 atoms, 1,080 k-points, spin-polarised): 37 s on 16 vCPUs (AMD EPYC).", "r²SCAN single point, with its SCF unconverged, 3 runs (spin-polarised, cell with vacuum): from 9.9 min (16 atoms, 108 k-points) to 47 min (32 atoms, 54 k-points) on 16 vCPUs (AMD EPYC), summing to 78 min.", "Together these used 126 vCPU-hours and 13 min of an H100.", "These runs were for 5 cuts of its faces together."]}}